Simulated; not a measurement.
{"formula": "YZnPS", "space_group": "R-3m", "property": "band gap under pressure", "method": {"name": "r²SCAN+rVV10, from cells of slightly less and more volume with the shape and atoms relaxed, at 0 K", "program": "dft", "known_error": "In our tests of r²SCAN on nine mostly stiff crystals without moments, the gap's dE/d ln V was on average 1.0 eV from the measured one and its dE/dP 7 meV per GPa, though a soft crystal's error per GPa can be many times that."}, "notes": ["Its molecules, chains or layers are only weakly bound to one another, so the modulus, and any slope per GPa, is rough.", "The remaining notes are on the crystal's structure and ground state.", "The gap in r²SCAN+rVV10 is typically 20 to 30% too narrow, by our tests."], "caution": "Some of these results are doubtful; see the notes after them.", "values": {"gap_slope_with_pressure_meV_per_GPa": null, "gap_slope_with_log_volume_eV": null, "least_direct_gap_slope_with_log_volume_eV": null, "hydrostatic_bulk_modulus_GPa": 37.3}, "structure": {"cell": {"a": 4.016, "c": 37.388}, "sites": [["Y", "6c", 0, 0, 0.0941], ["Zn", "6c", 0, 0, 0.3092], ["P", "6c", 0, 0, 0.3761], ["S", "6c", 0, 0, 0.2069]], "relaxed_in": "r²SCAN+rVV10", "starting_structure": "a calculated one from the Alexandria database"}, "ground_state": {"method": "r²SCAN+rVV10", "program": "dft", "energy_above_hull_meV_per_atom": 80, "band_gap_eV": 1.34, "magnetic_order": "none"}, "notes_on_the_results": {"notes": ["With 2% less and more volume (steps of 0.02 in ln V), and the shape and atoms relaxed, the pressure changes by +0.85 and −0.65 GPa, which is a bulk modulus of 37.3 GPa. Each 1% of volume changes a by 0.12% and c by 0.77%.", "The r²SCAN+rVV10 gap changes by −75 meV when squeezed and by +29 meV when stretched. Those make no single slope. The squeezed side alone gives a dE/d ln V of 3.73 eV and the stretched side 1.45, and neither counts as a result.", "The least direct gap changes by −36 meV when squeezed and by −10 meV when stretched. Those make no single slope. The squeezed side alone gives a dE/d ln V of 1.81 eV and the stretched side −0.52, and neither counts as a result."]}, "run_times": {"this_property": ["r²SCAN+rVV10 relaxation in a fixed cell, 5 runs (8 atoms, 256 k-points): from 5 s (1 step) to 7 s (5 steps) on 16 vCPUs, summing to 31 s.", "r²SCAN+rVV10 single point with band energies, 3 runs (8 atoms, 64 k-points, bands at 22 k-points): 6 to 8 s each on 4 vCPUs, summing to 21 s.", "Together these used 9.7 vCPU-minutes."]}}